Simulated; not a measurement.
{"formula": "Mg2GeO4", "space_group": "Fddd", "property": "electric field gradients and quadrupole couplings", "method": {"name": "r²SCAN", "program": "dft", "known_error": "In our tests on 74 crystals, 83 quadrupole couplings of various elements lay typically 10% from the measured ones, and within 25% four times in five, though small ones can be far off."}, "notes": ["The gradients are for atoms at rest. Vzz is the tensor's principal value of largest size. A coupling is the size of eQVzz/h, for the isotope's tabulated quadrupole moment Q (Stone, IAEA, INDC(NDS)-0833, 2021).", "The remaining notes are on the crystal's structure and ground state.", "The gap in r²SCAN is typically 20 to 30% too narrow, by our tests."], "values": {"sites": {"Mg": {"Vzz_1e21_V_per_m2": -2.97, "asymmetry": 0.07, "Vzz_axis": "at 21° to its shortest bond (to O)", "isotope": "25Mg", "quadrupole_coupling_size_MHz": 14.3, "highest_NQR_line_MHz": 4.29}, "Ge": {"Vzz_1e21_V_per_m2": -6.0, "asymmetry": 0.5, "isotope": "73Ge", "quadrupole_coupling_size_MHz": 28.4, "highest_NQR_line_MHz": 4.64}, "O": {"Vzz_1e21_V_per_m2": 7.55, "asymmetry": 0.44, "isotope": "17O", "quadrupole_coupling_size_MHz": 4.67, "highest_NQR_line_MHz": 1.35}}}, "structure": {"origin_choice": 2, "cell": {"a": 5.995, "b": 9.602, "c": 10.804}, "sites": [["Mg", "16f", 0.125, 0.4314, 0.125], ["Ge", "8a", 0.125, 0.125, 0.125], ["O", "32h", 0.0343, 0.2529, 0.4572]], "relaxed_in": "r²SCAN", "starting_structure": "a calculated one from the Alexandria database"}, "ground_state": {"method": "r²SCAN", "program": "dft", "energy_above_hull_meV_per_atom": 127, "magnetic_order": "none"}, "notes_on_the_results": {"notes": ["Among the atoms of Mg, Vzz lies along 2 different directions.", "The remaining notes are on the crystal's structure and ground state.", "The crystal lies 127 meV per atom above another structure of this formula, a measured one (COD 9010486) in space group Fd-3m."]}, "run_times": {"this_property": ["r²SCAN single point with electric field gradients (14 atoms, 240 k-points): 11 s on 4 vCPUs (AMD EPYC)."]}}